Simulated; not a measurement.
{"formula": "Ba3CdPu2O9", "space_group": "P321", "property": "relaxed structure and formation energy", "method": {"name": "r²SCAN+U (U = 1 eV on Pu)", "program": "dft", "known_error": "On 18 oxides and halides of Np and Pu in our tests, each left out of the fit of its elements' energies, it missed measured formation enthalpies by 0.04 eV per atom on average, but, partly against estimated enthalpies, it put some halides 0.05 to 0.27 too low."}, "notes": ["A learned potential took the relaxation's first steps, and DFT finished it. No distortion of lower symmetry was looked for, except any that an order of spins or orbitals brings, so the crystal may be unstable against one.", "The values with spin–orbit coupling rest on a further run, with no atom moved and the spins started along c. All the others leave it out.", "The hull is built from a list of measured and predicted phases of these elements, in the same method. Most of those were relaxed by a learned potential and then loosely by DFT, which in a few left the potential's cell as it was.", "The energies of the metals with a U, and of O₂, F₂ and Cl₂, each have a shift that is fitted to measured formation enthalpies.", "The density takes Pu's mass number as 244.", "A label such as Ba1 counts that element's sites, in the structure's order.", "The formation energy is relative to bcc Ba, hcp Cd, Pu's fitted energy and O₂'s fitted energy.", "Our list of phases has no other structure of this formula, so none was compared.", "The moments on plutonium are the spins alone, without the orbital moment, which opposes the spin and is usually as large or larger. The real moments on plutonium, and their order, may be quite different, or they may vanish.", "Plutonium has no stable isotope, so this crystal is radioactive.", "The formation energy isn't corrected for spin–orbit coupling.", "In our tests on NpO₂ and PuO₂, the gap in r²SCAN+U was 0.9 to 1.4 eV too narrow (against the measured gaps in McCleskey et al., J. Appl. Phys. 113, 013515, 2013).", "r²SCAN+U can choose the wrong magnetic order, or give one to a crystal that really has none."], "caution": "Some of these results are doubtful; see the notes after them.", "values": {"formation_energy_eV_per_atom": -2.936, "energy_above_hull_meV_per_atom": 0, "band_gap_eV": 1.95, "gap_is_direct": false, "least_direct_gap_eV": 1.96, "density_g_per_cm3": 7.88, "volume_Å3_per_atom": 16.25, "magnetic_order": "antiferromagnetic", "kind_of_order_is_decided_in_this_method": true, "net_moment_μB_per_formula_unit": 0.0, "band_gap_with_spin_orbit_eV": 1.94, "dimensions_of_bonding": 3, "is_polar": false, "nearest_neighbours_Å": {"Pu–O": 2.08, "Cd–O": 2.29, "Ba–O": 2.75}, "neighbours": {"Ba1": "12 O (3 at 2.75, 6 at 3.07 and 3 at 3.37 Å) [BaO₁₂ cuboctahedron]", "Ba2": "12 O at 2.81 to 3.33 Å [BaO₁₂ cuboctahedron]", "Cd": "6 O at 2.29 Å [CdO₆ octahedron, angles 82 to 100°]", "Pu": "6 O (3 at 2.08 and 3 at 2.18 Å) [PuO₆ octahedron]", "O1": "2 Pu at 2.18 Å (164° apart) and 4 Ba (1 at 2.75, 2 at 3.20 and 1 at 3.37 Å)", "O2": "1 Pu at 2.08 Å, 1 Cd at 2.29 Å and 4 Ba at 2.81 to 3.33 Å"}, "shortest_distances_of_other_pairs_Å": {"Ba–Pu": 3.62, "Ba–Cd": 3.7}, "lowest_mixture_of_other_formulas": [{"formula": "Ba2CdPuO6", "space_group": "P2_1/c", "share_of_atoms": 0.667, "formation_energy_eV_per_atom": -2.713, "structure_is_from": "Alexandria"}, {"formula": "BaPuO3", "space_group": "Pnma", "share_of_atoms": 0.333, "formation_energy_eV_per_atom": -3.381, "structure_is_from": "the Materials Project"}], "energy_above_that_mixture_meV_per_atom": 0}, "structure": {"cell": {"a": 6.121, "c": 7.512}, "sites": [["Ba", "1a", 0, 0, 0], ["Ba", "2d", "1/3", "2/3", 0.3521], ["Cd", "1b", 0, 0, 0.5], ["Pu", "2d", "1/3", "2/3", 0.8345], ["O", "3e", 0.4495, 0, 0], ["O", "6g", 0.1315, 0.7832, 0.6761]], "relaxed_in": "r²SCAN+U (U = 1 eV on Pu)", "before_relaxation": {"source": "a calculated one from the Alexandria database", "space_group": "P-3m1", "cell": {"a": 6.16, "c": 7.595}, "sites": [["Ba", "1a", 0, 0, 0], ["Ba", "2d", "1/3", "2/3", 0.3528], ["Cd", "1b", 0, 0, 0.5], ["Pu", "2d", "1/3", "2/3", 0.8354], ["O", "3e", 0.5, 0, 0], ["O", "6i", 0.1744, 0.8256, 0.676]]}}, "notes_on_the_results": {"notes": ["The crystal's relaxation began in space group P-3m1 with 15 atoms in the primitive cell, and didn't keep that symmetry.", "Through its 12 O, Ba1 shares faces with 6 Ba, 2 Cd and 6 Pu, and corners with 12 Ba. Through its 12 O, Ba2 shares faces with 6 Ba, 3 Cd and 5 Pu, and corners with 12 Ba. Through its 6 O, Cd shares faces with 8 Ba, and corners with 6 Pu. Through its 6 O, Pu shares faces with 8 Ba, and corners with 3 Cd and 3 Pu (Pu–O–Pu 164°).", "Occupations of the f shells' natural orbitals, out of 1 for each spin, with U = 1 eV on Pu: Pu, majority 0.99, 0.98 × 2, 0.32, 0.31 × 2, 0.01 and minority 0.21, 0.20 × 2, 0.08 × 3, 0.00. These 5f orbitals are found without spin–orbit coupling, which would mix them, so the real states are combinations of them.", "The electrons with a U may settle in several states, and this is the lowest that a search found in this cell. The orbitals with a U have less symmetry than the starting structure, and the atoms were free to follow. An order of f orbitals can distort a crystal far more here than it really does.", "The band gap is indirect, from Γ to A. The least direct gap lies at Γ."]}, "run_times": {"relaxation_and_ground_state": ["The learned potential PET-OMat, first guess at the structure, which DFT may not use (15 atoms): 9 s on 4 vCPUs (Intel Xeon).", "r²SCAN+U single point, 12 runs: from 15 s (15 atoms, 36 k-points, light settings) to 3.4 min (30 atoms, 32 k-points, spin-polarised, light settings) on 4 vCPUs (Intel Xeon), summing to 18 min.", "r²SCAN+U single point, 7 runs (spin-polarised): from 42 s (15 atoms, 36 k-points) to 4.8 min (15 atoms, 144 k-points) on 16 vCPUs (Intel Xeon), summing to 13 min.", "r²SCAN+U search for the lowest filling of the orbitals, 3 runs (15 atoms, 18 k-points, spin-polarised, light settings): 2.2 to 7.2 min each on 4 vCPUs (Intel Xeon), summing to 15 min.", "r²SCAN+U relaxation, 2 runs (15 atoms, 36 k-points, spin-polarised): 37 s (2 steps) and 3.2 min (16 steps) on 16 vCPUs (Intel Xeon).", "r²SCAN+U single point, with its SCF unconverged (15 atoms, 36 k-points, spin-polarised): 2.4 min on 4 vCPUs (Intel Xeon).", "r²SCAN+U single point with band energies, 2 runs (15 atoms, 144 k-points, spin-polarised): 67 s (bands at 52 k-points) and 75 s (bands at 17 k-points) on 16 vCPUs (Intel Xeon).", "r²SCAN+U single point with band energies (15 atoms, 36 k-points, bands at 7 k-points, spin-polarised): 77 s on 4 vCPUs (Intel Xeon).", "r²SCAN+U+SOC single point with band energies (15 atoms, 36 k-points, bands at 7 k-points): 96 s on 16 vCPUs (Intel Xeon).", "Together these used 7.9 vCPU-hours."]}}